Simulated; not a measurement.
{"formula": "Ga3AlN4", "space_group": "Cm", "property": "point defect", "of": {"defect": "N on Al's site"}, "method": {"name": "r²SCAN supercell at one k-point, searched from several starting structures in PBEsol, corrected for its size, and set against HSE06's band edges", "program": "VASP 6.6.1, with our DFT code for the band edges and the permittivity, and pydefect 0.10.1 for the correction", "known_error": "This sort of defect wasn't checked systematically, but donors' levels deeper than 0.1 eV were 0.4 eV from measured ones on average, and anion vacancies' 0.6 eV; formation energies were 0.5 eV off for Schottky and Frenkel pairs, nearly all in halides, and a like calculation of neutral oxygen vacancies was 0.8 eV off."}, "notes": ["Charges from +2 to −2 were calculated, in a supercell of 72 atoms whose images lie 9.5 Å apart. There, at one mean-value k-point, away from Γ, VASP relaxed 17 defect structures with PBEsol, and then, with r²SCAN, the best at each charge that the defect held. A relaxation stops, often at its first step in the second functional, once it is predicted to gain under 4 meV more in the first or 8 meV in the second, and that gain is counted. One that runs out of steps may have up to 50 meV left. The size correction (after Kumagai and Oba) uses a static permittivity of 9.0 to 10.1 by axis.", "N₂ is taken as no richer than at 1000 K and 1 bar, and all else is at 0 K.", "The remaining notes are on the crystal's structure and ground state.", "The gap in r²SCAN is typically 20 to 30% too narrow, by our tests."], "caution": "Some of these results are doubtful; see the notes after them.", "structure": {"cell": {"a": 11.647, "b": 3.164, "c": 5.477, "beta": 118.05}, "sites": [["Ga", "2a", 0, 0, 0], ["Ga", "2a", 0.2487, 0, 0.5817], ["Ga", "2a", 0.498, 0, 0.4964], ["Al", "2a", 0.7482, 0, 0.0808], ["N", "2a", 0.1908, 0, 0.1837], ["N", "2a", 0.4379, 0, 0.7712], ["N", "2a", 0.6879, 0, 0.6937], ["N", "2a", 0.9332, 0, 0.2651]], "relaxed_in": "r²SCAN", "starting_structure": "an ordered model of a disordered alloy, made by putting other elements into a structure from the Materials Project or the Crystallography Open Database and relaxing it with the learned potential PET-OMat"}, "values": {"host_band_gap_eV": 3.73, "stable_charges": [2, 1, 0, -1, -2], "transition_levels": [{"charges": "+2/+1", "above_valence_band_eV": 0.52, "below_conduction_band_eV": 3.21}, {"charges": "+1/0", "above_valence_band_eV": 2.0, "below_conduction_band_eV": 1.72}, {"charges": "0/-1", "above_valence_band_eV": 2.24, "below_conduction_band_eV": 1.49}, {"charges": "-1/-2", "above_valence_band_eV": 3.56, "below_conduction_band_eV": 0.17}], "formation_energy_with_fermi_level_at_valence_band_top_eV": {"+2": 6.62, "+1": 7.15, "0": 9.15, "-1": 11.39, "-2": 14.95}, "formation_energy_with_fermi_level_in_mid_gap_eV": 9.01, "growth_for_these_energies": {"favours_the_defect": "most", "chemical_potentials_from_elements_at_0_K_eV": {"N": -1.03, "Al": -2.23}, "in_equilibrium_with": ["N₂ gas at 1000 K and 1 bar", "solid GaN from the Materials Project"]}, "opposite_growth": {"chemical_potentials_from_elements_at_0_K_eV": {"N": -1.31, "Al": -1.96}, "in_equilibrium_with": ["elemental Ga", "solid AlN from the Materials Project"], "adds_to_formation_energy_eV": 0.55}, "unpaired_electrons": {"+2": 0, "+1": 1, "0": 0, "-1": 1, "-2": 0}, "capture_of_a_carrier": {"charge_before": 0, "captures": "hole", "zero_phonon_line_eV": 2.01, "relaxation_energy_eV": 0.53, "mean_phonon_energy_meV": 63, "huang_rhys_factor": null, "classical_barrier_to_nonradiative_capture_eV": 1.03, "emission_peak_if_radiative_eV": 1.48, "emission_width_at_300_K_eV": 0.47}}, "ground_state": {"method": "r²SCAN", "program": "our DFT code", "energy_above_hull_meV_per_atom": 4, "magnetic_order": "none"}, "notes_on_the_results": {"notes": ["Aligned by the mean electrostatic potential, HSE06's valence-band top lies 0.59 eV below r²SCAN's, and its conduction-band bottom 0.26 eV above r²SCAN's, whose gap is 2.89 eV with the supercell's settings. Unless it is said below, a deep level stays put while those edges move, so its depth changes by that edge's shift.", "At a charge of +2, it has 4 N at 1.55 to 1.59 Å, where Al had 4 N at 1.90 Å. At a charge of +1, with one unpaired electron and 71% of the atoms' spin on two N, it has 3 N at 1.49 Å, where Al had 4 N at 1.90 Å, and lies 0.4 Å off the site. At a charge of 0, it has 3 N at 1.54 Å, where Al had 4 N at 1.90 Å, and lies 0.3 Å off the site. At a charge of −1, with one unpaired electron and 70% of the atoms' spin on one N, it has 2 N at 1.47 to 1.51 Å, where Al had 4 N at 1.90 Å, and lies 0.5 Å off the site, and one N atom has moved 0.8 Å away from the defect's site. At a charge of −2, it has 2 N at 1.57 Å, where Al had 4 N at 1.90 Å, and lies 1.0 Å off the site, and one N atom has moved 0.8 Å away from the defect's site.", "These energies put the crystal 4 meV per atom above its competing phases of other formulas, which is within the functional's error, so it is taken as level with them, which narrows the chemical potentials' range or fixes them.", "At a charge of 0 the defect can capture a hole from the valence-band top, which frees 2.01 eV. The atoms then move, by 6.4 amu^½ Å in mass-weighted distance, and give 0.53 eV to phonons, so the emission peaks at 1.48 eV. Of that relaxation, 0.18 eV is the correction for the cell's size, mostly for the ions' polarisation beyond it. The motion and its forces are only those within the cell. By the forces that set off that motion, the phonons' mean energy is 63 meV, and so the Huang–Rhys factor is 8.4. That makes the band 0.43 eV wide at half its height in the cold, and 0.47 eV at 300 K. The two states' parabolas cross 1.0 eV up, which is the classical barrier to capture without light. Any error in HSE06's gap passes into these energies. Stiff modes rule the phonons' mean energy, and far softer ones the atoms' motion, so that Huang–Rhys factor can't be trusted. In our tests in GaN, this method's emission peaks were 0.15 to 0.9 eV too low.", "That near the conduction-band bottom, and at so high a charge, (−1/−2) may not lie in the gap at all, given the error of the correction for the cell's size.", "The level (+2/+1) lies inside r²SCAN's own valence band, and would leave the gap if it moved with that edge to HSE06's. The level (−1/−2) lies inside r²SCAN's own conduction band, and would leave the gap if it moved with that edge to HSE06's. The charge 0 is stable by only 0.12 eV, which is within this method's error, so it may not be stable at all. Only the nearest neighbours are listed, so longer bonds may be left out. HSE06 often makes so wide a gap too narrow, by a few tenths of an eV or, in the widest, by over 2 eV, so levels may lie further from one edge or both than is given, and one just inside the true gap may be missed. The edges' error also passes into the formation energies of charged states, and of those with a shallow or localised carrier.", "Another form of this crystal is 1 meV per atom lower, so this one may be unstable to a distortion that this supercell can't hold."]}, "run_times": {"this_property": ["Our DFT code, r²SCAN single point (8 atoms, 120 k-points): 7 s on 4 vCPUs (AMD EPYC).", "Our DFT code, HSE06 single point (8 atoms, 135 k-points): 28 s on 16 vCPUs (AMD EPYC).", "Our DFT code, r²SCAN single point with band energies (8 atoms, 243 k-points, bands at 4 k-points): 7 s on 4 vCPUs (AMD EPYC).", "Our DFT code, r²SCAN DFPT Γ-point phonons, permittivity and Born charges with their ground state (8 atoms, 200 k-points, further k-points of its own for the field's response): 19 s on 16 vCPUs (AMD EPYC).", "pydefect, finite-size charge corrections, 18 runs: 2 to 3 s each on 4 vCPUs, summing to 37 s.", "Its runs, timed or not, include those on the perfect crystal, and any on an element, but not those behind its hull of competing phases."]}}